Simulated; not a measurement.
{"series": "A molecule breaks one of a surface atom's bonds (the etchant: HF; the proton's relay: NH₃; the surface: amorphous SiO₂ with 4.1 OH per nm²; the site: 3; the atom's end groups at first: F; the kind of bond: one to the solid; the earlier steps' gas: HF)", "what_changes": "the number of earlier steps on that atom", "about": "These values are gathered from the members' own records, and the series may have further members that aren't given here. A pair of members is compared in the methods that have both. The methods disagree on it if two put it in opposite orders, each by more than any stated margin, and it's otherwise too close to tell if one is within that margin. Signs are counted likewise. A percentage is null where the mean size is within the margin. Agreement between methods doesn't show that they're right.", "quantities": [{"quantity": "the barrier from the lowest earlier minimum on the surface to the saddle, in eV", "methods_and_checks": ["Plane-wave PAW DFT on slabs in the DFT code, with no zero-point terms. A learned potential proposed the structures, r²SCAN+rVV10 converged them, and any other method is a single point on those. Where 17 saddles from the same search were set against experiments, mostly for small molecules on silicon and metals, r²SCAN+rVV10's energy from the gas was off by 0.38 eV on average (70% of their mean size), and too low in 16. Against seven measured activation energies of eliminations from silanes, halodisilanes and germanes in the gas, r²SCAN+rVV10 with zero-point terms was off by 0.18 eV on average (8%), and missed our mark on the changes between like reactions (0.28 eV off, or about 100% of their mean size). On those molecules ωB97M-V (7%) and CCSD(T) (5%) met our marks. The highest step of one atom's removal didn't predict the measured activation energies of eight whole etches of Si and SiO₂, and missed our mark. Three of those, all by halogens or their atoms, had a stage for which no path to a stable product was found, and the other five were off by 0.8 eV on average (about 80%). RPBE has no dispersion term, so can put a state that dispersion binds, as it does a large adsorbed molecule, far too high. The methods' agreement is therefore also counted without it. A value “on a cluster” is a hybrid's on the slab, corrected to the named method on a cluster that is cut from it, and so isn't independent of that hybrid's."], "members": [{"member": "0, (*O)₃SiF, bond to *O (a back bond)", "note": "Its own record lists a doubt. In its adsorbed complex a proton is shared or has passed to a base.", "r²SCAN+rVV10": 0.56, "CCSD(T) on a cluster": 0.54, "HSE06-D3(BJ)": 0.65, "rev-vdW-DF2": 0.62, "RPBE": 0.8, "ωB97M-V": 0.49}, {"member": "1, (*O)₂SiF₂, bond to *O (a back bond)", "note": "Its own record lists a doubt. In its adsorbed complex a proton is shared or has passed to a base.", "r²SCAN+rVV10": 0.64, "CCSD(T) on a cluster": 0.58, "HSE06-D3(BJ)": 0.72, "rev-vdW-DF2": 0.76, "RPBE": 0.92, "ωB97M-V": 0.56}, {"member": "2, (*O)SiF₃, bond to *O (a back bond)", "note": "Only a later part of the step has a saddle. In its adsorbed complex a proton is shared or has passed to a base."}], "agreement": {"margin": 0.03, "all methods but CCSD(T) on a cluster and RPBE": {"on_each_member's_sign": {"agree": 2, "disagree": 0}, "on_each_pair's_order": {"agree": 1, "disagree": 0}}, "all methods": {"on_each_member's_sign": {"agree": 2, "disagree": 0}, "on_each_pair's_order": {"agree": 1, "disagree": 0}}, "HSE06-D3(BJ) against r²SCAN+rVV10": {"on_each_member's_sign": {"agree": 2, "disagree": 0}, "on_each_pair's_order": {"agree": 1, "disagree": 0}, "mean_difference": 0.085, "mean_absolute_difference_as_percent_of_the_mean_size": 14.2, "mean_absolute_difference_in_changes_between_members_as_percent_of_their_mean_size": 12.5}, "rev-vdW-DF2 against r²SCAN+rVV10": {"on_each_member's_sign": {"agree": 2, "disagree": 0}, "on_each_pair's_order": {"agree": 1, "disagree": 0}, "mean_difference": 0.09, "mean_absolute_difference_as_percent_of_the_mean_size": 15.0, "mean_absolute_difference_in_changes_between_members_as_percent_of_their_mean_size": 75.0}, "ωB97M-V against r²SCAN+rVV10": {"on_each_member's_sign": {"agree": 2, "disagree": 0}, "on_each_pair's_order": {"agree": 1, "disagree": 0}, "mean_difference": -0.075, "mean_absolute_difference_as_percent_of_the_mean_size": 12.5, "mean_absolute_difference_in_changes_between_members_as_percent_of_their_mean_size": 12.5}, "CCSD(T) on a cluster against r²SCAN+rVV10": {"on_each_member's_sign": {"agree": 2, "disagree": 0}, "on_each_pair's_order": {"agree": 1, "disagree": 0}, "mean_difference": -0.04, "mean_absolute_difference_as_percent_of_the_mean_size": 6.7, "mean_absolute_difference_in_changes_between_members_as_percent_of_their_mean_size": 50.0}, "RPBE against r²SCAN+rVV10": {"on_each_member's_sign": {"agree": 2, "disagree": 0}, "on_each_pair's_order": {"agree": 1, "disagree": 0}, "mean_difference": 0.26, "mean_absolute_difference_as_percent_of_the_mean_size": 43.3, "mean_absolute_difference_in_changes_between_members_as_percent_of_their_mean_size": 50.0}}}, {"quantity": "the largest rise on the whole way from the reactants to the products, any desorption included, in eV", "methods_and_checks": ["Plane-wave PAW DFT on slabs in the DFT code, with no zero-point terms. A learned potential proposed the structures, r²SCAN+rVV10 converged them, and any other method is a single point on those. Where 17 saddles from the same search were set against experiments, mostly for small molecules on silicon and metals, r²SCAN+rVV10's energy from the gas was off by 0.38 eV on average (70% of their mean size), and too low in 16. Against seven measured activation energies of eliminations from silanes, halodisilanes and germanes in the gas, r²SCAN+rVV10 with zero-point terms was off by 0.18 eV on average (8%), and missed our mark on the changes between like reactions (0.28 eV off, or about 100% of their mean size). On those molecules ωB97M-V (7%) and CCSD(T) (5%) met our marks. The highest step of one atom's removal didn't predict the measured activation energies of eight whole etches of Si and SiO₂, and missed our mark. Three of those, all by halogens or their atoms, had a stage for which no path to a stable product was found, and the other five were off by 0.8 eV on average (about 80%). RPBE has no dispersion term, so can put a state that dispersion binds, as it does a large adsorbed molecule, far too high. The methods' agreement is therefore also counted without it. A value “on a cluster” is a hybrid's on the slab, corrected to the named method on a cluster that is cut from it, and so isn't independent of that hybrid's."], "members": [{"member": "0, (*O)₃SiF, bond to *O (a back bond)", "note": "Its own record lists a doubt. In its adsorbed complex a proton is shared or has passed to a base. It includes the relay's own desorption. In r²SCAN+rVV10 its surface after the step lies 0.58 eV above the lowest product found, so a better way to the gas may need up to that much less.", "r²SCAN+rVV10": 0.76, "CCSD(T) on a cluster": 0.68, "HSE06-D3(BJ)": 0.75, "rev-vdW-DF2": 0.78, "RPBE": 0.8, "ωB97M-V": 0.69}, {"member": "1, (*O)₂SiF₂, bond to *O (a back bond)", "note": "Its own record lists a doubt. In its adsorbed complex a proton is shared or has passed to a base. It includes the relay's own desorption. In r²SCAN+rVV10 its surface after the step lies 0.25 eV above the lowest product found, so a better way to the gas may need up to that much less.", "r²SCAN+rVV10": 1.27, "CCSD(T) on a cluster": 1.06, "HSE06-D3(BJ)": 1.25, "rev-vdW-DF2": 1.29, "RPBE": 0.92, "ωB97M-V": 1.11}, {"member": "2, (*O)SiF₃, bond to *O (a back bond)", "note": "Only a later part of the step has a saddle. In its adsorbed complex a proton is shared or has passed to a base."}], "agreement": {"margin": 0.03, "all methods but CCSD(T) on a cluster and RPBE": {"on_each_member's_sign": {"agree": 2, "disagree": 0}, "on_each_pair's_order": {"agree": 1, "disagree": 0}}, "all methods": {"on_each_member's_sign": {"agree": 2, "disagree": 0}, "on_each_pair's_order": {"agree": 1, "disagree": 0}}, "HSE06-D3(BJ) against r²SCAN+rVV10": {"on_each_member's_sign": {"agree": 2, "disagree": 0}, "on_each_pair's_order": {"agree": 1, "disagree": 0}, "mean_difference": -0.015, "mean_absolute_difference_as_percent_of_the_mean_size": 1.5, "mean_absolute_difference_in_changes_between_members_as_percent_of_their_mean_size": 2.0}, "rev-vdW-DF2 against r²SCAN+rVV10": {"on_each_member's_sign": {"agree": 2, "disagree": 0}, "on_each_pair's_order": {"agree": 1, "disagree": 0}, "mean_difference": 0.02, "mean_absolute_difference_as_percent_of_the_mean_size": 2.0, "mean_absolute_difference_in_changes_between_members_as_percent_of_their_mean_size": 0.0}, "ωB97M-V against r²SCAN+rVV10": {"on_each_member's_sign": {"agree": 2, "disagree": 0}, "on_each_pair's_order": {"agree": 1, "disagree": 0}, "mean_difference": -0.115, "mean_absolute_difference_as_percent_of_the_mean_size": 11.3, "mean_absolute_difference_in_changes_between_members_as_percent_of_their_mean_size": 17.6}, "CCSD(T) on a cluster against r²SCAN+rVV10": {"on_each_member's_sign": {"agree": 2, "disagree": 0}, "on_each_pair's_order": {"agree": 1, "disagree": 0}, "mean_difference": -0.145, "mean_absolute_difference_as_percent_of_the_mean_size": 14.3, "mean_absolute_difference_in_changes_between_members_as_percent_of_their_mean_size": 25.5}, "RPBE against r²SCAN+rVV10": {"on_each_member's_sign": {"agree": 2, "disagree": 0}, "on_each_pair's_order": {"agree": 1, "disagree": 0}, "mean_difference": -0.155, "mean_absolute_difference_as_percent_of_the_mean_size": 19.2, "mean_absolute_difference_in_changes_between_members_as_percent_of_their_mean_size": 76.5}}}, {"quantity": "the saddle's energy from the gas, in eV", "methods_and_checks": ["Plane-wave PAW DFT on slabs in the DFT code, with no zero-point terms. A learned potential proposed the structures, r²SCAN+rVV10 converged them, and any other method is a single point on those. Where 17 saddles from the same search were set against experiments, mostly for small molecules on silicon and metals, r²SCAN+rVV10's energy from the gas was off by 0.38 eV on average (70% of their mean size), and too low in 16. Against seven measured activation energies of eliminations from silanes, halodisilanes and germanes in the gas, r²SCAN+rVV10 with zero-point terms was off by 0.18 eV on average (8%), and missed our mark on the changes between like reactions (0.28 eV off, or about 100% of their mean size). On those molecules ωB97M-V (7%) and CCSD(T) (5%) met our marks. The highest step of one atom's removal didn't predict the measured activation energies of eight whole etches of Si and SiO₂, and missed our mark. Three of those, all by halogens or their atoms, had a stage for which no path to a stable product was found, and the other five were off by 0.8 eV on average (about 80%). RPBE has no dispersion term, so can put a state that dispersion binds, as it does a large adsorbed molecule, far too high. The methods' agreement is therefore also counted without it. A value “on a cluster” is a hybrid's on the slab, corrected to the named method on a cluster that is cut from it, and so isn't independent of that hybrid's."], "members": [{"member": "0, (*O)₃SiF, bond to *O (a back bond)", "note": "Its own record lists a doubt. In its adsorbed complex a proton is shared or has passed to a base.", "r²SCAN+rVV10": -1.19, "CCSD(T) on a cluster": -0.87, "HSE06-D3(BJ)": -0.98, "rev-vdW-DF2": -1.06, "RPBE": -0.25, "ωB97M-V": -1.0}, {"member": "1, (*O)₂SiF₂, bond to *O (a back bond)", "note": "Its own record lists a doubt. In its adsorbed complex a proton is shared or has passed to a base.", "r²SCAN+rVV10": -1.04, "CCSD(T) on a cluster": -0.78, "HSE06-D3(BJ)": -0.83, "rev-vdW-DF2": -0.84, "RPBE": -0.01, "ωB97M-V": -0.88}, {"member": "2, (*O)SiF₃, bond to *O (a back bond)", "note": "Only a later part of the step has a saddle. In its adsorbed complex a proton is shared or has passed to a base."}], "agreement": {"margin": 0.03, "all methods but CCSD(T) on a cluster and RPBE": {"on_each_member's_sign": {"agree": 2, "disagree": 0}, "on_each_pair's_order": {"agree": 1, "disagree": 0}}, "all methods": {"on_each_member's_sign": {"agree": 1, "disagree": 0, "too_close_to_tell": 1}, "on_each_pair's_order": {"agree": 1, "disagree": 0}}, "HSE06-D3(BJ) against r²SCAN+rVV10": {"on_each_member's_sign": {"agree": 2, "disagree": 0}, "on_each_pair's_order": {"agree": 1, "disagree": 0}, "mean_difference": 0.21, "mean_absolute_difference_as_percent_of_the_mean_size": 18.8, "mean_absolute_difference_in_changes_between_members_as_percent_of_their_mean_size": 0.0}, "rev-vdW-DF2 against r²SCAN+rVV10": {"on_each_member's_sign": {"agree": 2, "disagree": 0}, "on_each_pair's_order": {"agree": 1, "disagree": 0}, "mean_difference": 0.165, "mean_absolute_difference_as_percent_of_the_mean_size": 14.8, "mean_absolute_difference_in_changes_between_members_as_percent_of_their_mean_size": 46.7}, "ωB97M-V against r²SCAN+rVV10": {"on_each_member's_sign": {"agree": 2, "disagree": 0}, "on_each_pair's_order": {"agree": 1, "disagree": 0}, "mean_difference": 0.175, "mean_absolute_difference_as_percent_of_the_mean_size": 15.7, "mean_absolute_difference_in_changes_between_members_as_percent_of_their_mean_size": 20.0}, "CCSD(T) on a cluster against r²SCAN+rVV10": {"on_each_member's_sign": {"agree": 2, "disagree": 0}, "on_each_pair's_order": {"agree": 1, "disagree": 0}, "mean_difference": 0.29, "mean_absolute_difference_as_percent_of_the_mean_size": 26.0, "mean_absolute_difference_in_changes_between_members_as_percent_of_their_mean_size": 40.0}, "RPBE against r²SCAN+rVV10": {"on_each_member's_sign": {"agree": 1, "disagree": 0, "too_close_to_tell": 1}, "on_each_pair's_order": {"agree": 1, "disagree": 0}, "mean_difference": 0.985, "mean_absolute_difference_as_percent_of_the_mean_size": 88.3, "mean_absolute_difference_in_changes_between_members_as_percent_of_their_mean_size": 60.0}}}, {"quantity": "the adsorption energy, in eV", "methods_and_checks": ["Plane-wave PAW DFT on slabs in the DFT code, with no zero-point terms. A learned potential proposed the structures, r²SCAN+rVV10 converged them, and any other method is a single point on those. Where 17 saddles from the same search were set against experiments, mostly for small molecules on silicon and metals, r²SCAN+rVV10's energy from the gas was off by 0.38 eV on average (70% of their mean size), and too low in 16. Against seven measured activation energies of eliminations from silanes, halodisilanes and germanes in the gas, r²SCAN+rVV10 with zero-point terms was off by 0.18 eV on average (8%), and missed our mark on the changes between like reactions (0.28 eV off, or about 100% of their mean size). On those molecules ωB97M-V (7%) and CCSD(T) (5%) met our marks. The highest step of one atom's removal didn't predict the measured activation energies of eight whole etches of Si and SiO₂, and missed our mark. Three of those, all by halogens or their atoms, had a stage for which no path to a stable product was found, and the other five were off by 0.8 eV on average (about 80%). RPBE has no dispersion term, so can put a state that dispersion binds, as it does a large adsorbed molecule, far too high. The methods' agreement is therefore also counted without it. A value “on a cluster” is a hybrid's on the slab, corrected to the named method on a cluster that is cut from it, and so isn't independent of that hybrid's."], "members": [{"member": "0, (*O)₃SiF, bond to *O (a back bond)", "note": "Its own record lists a doubt. In its adsorbed complex a proton is shared or has passed to a base.", "r²SCAN+rVV10": -1.75, "CCSD(T) on a cluster": -1.41, "HSE06-D3(BJ)": -1.63, "rev-vdW-DF2": -1.68, "RPBE": -1.05, "ωB97M-V": -1.49}, {"member": "1, (*O)₂SiF₂, bond to *O (a back bond)", "note": "Its own record lists a doubt. In its adsorbed complex a proton is shared or has passed to a base.", "r²SCAN+rVV10": -1.68, "CCSD(T) on a cluster": -1.36, "HSE06-D3(BJ)": -1.55, "rev-vdW-DF2": -1.61, "RPBE": -0.92, "ωB97M-V": -1.44}, {"member": "2, (*O)SiF₃, bond to *O (a back bond)", "note": "Its own record lists a doubt. Its path starts with one bond already parted, for which no saddle was located. In its adsorbed complex a proton is shared or has passed to a base.", "r²SCAN+rVV10": -1.82, "CCSD(T) on a cluster": -1.49, "HSE06-D3(BJ)": -1.72, "rev-vdW-DF2": -1.76, "RPBE": -1.11, "ωB97M-V": -1.57}], "agreement": {"margin": 0.03, "all methods but CCSD(T) on a cluster and RPBE": {"on_each_member's_sign": {"agree": 3, "disagree": 0}, "on_each_pair's_order": {"agree": 3, "disagree": 0}}, "all methods": {"on_each_member's_sign": {"agree": 3, "disagree": 0}, "on_each_pair's_order": {"agree": 3, "disagree": 0}}, "HSE06-D3(BJ) against r²SCAN+rVV10": {"on_each_member's_sign": {"agree": 3, "disagree": 0}, "on_each_pair's_order": {"agree": 3, "disagree": 0}, "mean_difference": 0.117, "mean_absolute_difference_as_percent_of_the_mean_size": 6.7, "mean_absolute_difference_in_changes_between_members_as_percent_of_their_mean_size": 21.4}, "rev-vdW-DF2 against r²SCAN+rVV10": {"on_each_member's_sign": {"agree": 3, "disagree": 0}, "on_each_pair's_order": {"agree": 3, "disagree": 0}, "mean_difference": 0.0667, "mean_absolute_difference_as_percent_of_the_mean_size": 3.8, "mean_absolute_difference_in_changes_between_members_as_percent_of_their_mean_size": 7.1}, "ωB97M-V against r²SCAN+rVV10": {"on_each_member's_sign": {"agree": 3, "disagree": 0}, "on_each_pair's_order": {"agree": 3, "disagree": 0}, "mean_difference": 0.25, "mean_absolute_difference_as_percent_of_the_mean_size": 14.3, "mean_absolute_difference_in_changes_between_members_as_percent_of_their_mean_size": 14.3}, "CCSD(T) on a cluster against r²SCAN+rVV10": {"on_each_member's_sign": {"agree": 3, "disagree": 0}, "on_each_pair's_order": {"agree": 3, "disagree": 0}, "mean_difference": 0.33, "mean_absolute_difference_as_percent_of_the_mean_size": 18.9, "mean_absolute_difference_in_changes_between_members_as_percent_of_their_mean_size": 14.3}, "RPBE against r²SCAN+rVV10": {"on_each_member's_sign": {"agree": 3, "disagree": 0}, "on_each_pair's_order": {"agree": 3, "disagree": 0}, "mean_difference": 0.723, "mean_absolute_difference_as_percent_of_the_mean_size": 41.3, "mean_absolute_difference_in_changes_between_members_as_percent_of_their_mean_size": 42.9}}}, {"quantity": "the reaction energy, in eV", "methods_and_checks": ["Plane-wave PAW DFT on slabs in the DFT code, with no zero-point terms. A learned potential proposed the structures, r²SCAN+rVV10 converged them, and any other method is a single point on those. Where 17 saddles from the same search were set against experiments, mostly for small molecules on silicon and metals, r²SCAN+rVV10's energy from the gas was off by 0.38 eV on average (70% of their mean size), and too low in 16. Against seven measured activation energies of eliminations from silanes, halodisilanes and germanes in the gas, r²SCAN+rVV10 with zero-point terms was off by 0.18 eV on average (8%), and missed our mark on the changes between like reactions (0.28 eV off, or about 100% of their mean size). On those molecules ωB97M-V (7%) and CCSD(T) (5%) met our marks. The highest step of one atom's removal didn't predict the measured activation energies of eight whole etches of Si and SiO₂, and missed our mark. Three of those, all by halogens or their atoms, had a stage for which no path to a stable product was found, and the other five were off by 0.8 eV on average (about 80%). RPBE has no dispersion term, so can put a state that dispersion binds, as it does a large adsorbed molecule, far too high. The methods' agreement is therefore also counted without it. A value “on a cluster” is a hybrid's on the slab, corrected to the named method on a cluster that is cut from it, and so isn't independent of that hybrid's."], "members": [{"member": "0, (*O)₃SiF, bond to *O (a back bond)", "note": "Its own record lists a doubt. In its adsorbed complex a proton is shared or has passed to a base. It's to the lowest product found, which is at another bond or site than the path. The path's own is -1.08 eV in r²SCAN+rVV10.", "r²SCAN+rVV10": -1.66, "CCSD(T) on a cluster": -1.59, "HSE06-D3(BJ)": -1.54, "rev-vdW-DF2": -1.53, "RPBE": -1.3, "ωB97M-V": -1.61}, {"member": "1, (*O)₂SiF₂, bond to *O (a back bond)", "note": "Its own record lists a doubt. In its adsorbed complex a proton is shared or has passed to a base. It's to the lowest product found. The path's own is -0.41 eV in r²SCAN+rVV10.", "r²SCAN+rVV10": -0.66, "CCSD(T) on a cluster": -0.54, "HSE06-D3(BJ)": -0.56, "rev-vdW-DF2": -0.58, "RPBE": -0.44, "ωB97M-V": -0.58}, {"member": "2, (*O)SiF₃, bond to *O (a back bond)", "note": "Its own record lists a doubt. In its adsorbed complex a proton is shared or has passed to a base. It's to the lowest product found. The path's own is -0.03 eV in r²SCAN+rVV10. r²SCAN+rVV10 chose that product, and in RPBE the record's other one is lower.", "r²SCAN+rVV10": -0.13, "CCSD(T) on a cluster": -0.1, "HSE06-D3(BJ)": -0.02, "rev-vdW-DF2": -0.11, "RPBE": -0.27, "ωB97M-V": -0.11}], "agreement": {"margin": 0.03, "all methods but CCSD(T) on a cluster and RPBE": {"on_each_member's_sign": {"agree": 2, "disagree": 0, "too_close_to_tell": 1}, "on_each_pair's_order": {"agree": 3, "disagree": 0}}, "all methods": {"on_each_member's_sign": {"agree": 2, "disagree": 0, "too_close_to_tell": 1}, "on_each_pair's_order": {"agree": 3, "disagree": 0}}, "HSE06-D3(BJ) against r²SCAN+rVV10": {"on_each_member's_sign": {"agree": 2, "disagree": 0, "too_close_to_tell": 1}, "on_each_pair's_order": {"agree": 3, "disagree": 0}, "mean_difference": 0.11, "mean_absolute_difference_as_percent_of_the_mean_size": 13.5, "mean_absolute_difference_in_changes_between_members_as_percent_of_their_mean_size": 1.3}, "rev-vdW-DF2 against r²SCAN+rVV10": {"on_each_member's_sign": {"agree": 3, "disagree": 0}, "on_each_pair's_order": {"agree": 3, "disagree": 0}, "mean_difference": 0.0767, "mean_absolute_difference_as_percent_of_the_mean_size": 9.4, "mean_absolute_difference_in_changes_between_members_as_percent_of_their_mean_size": 7.2}, "ωB97M-V against r²SCAN+rVV10": {"on_each_member's_sign": {"agree": 3, "disagree": 0}, "on_each_pair's_order": {"agree": 3, "disagree": 0}, "mean_difference": 0.05, "mean_absolute_difference_as_percent_of_the_mean_size": 6.1, "mean_absolute_difference_in_changes_between_members_as_percent_of_their_mean_size": 3.9}, "CCSD(T) on a cluster against r²SCAN+rVV10": {"on_each_member's_sign": {"agree": 3, "disagree": 0}, "on_each_pair's_order": {"agree": 3, "disagree": 0}, "mean_difference": 0.0733, "mean_absolute_difference_as_percent_of_the_mean_size": 9.0, "mean_absolute_difference_in_changes_between_members_as_percent_of_their_mean_size": 5.9}, "RPBE against r²SCAN+rVV10": {"on_each_member's_sign": {"agree": 3, "disagree": 0}, "on_each_pair's_order": {"agree": 3, "disagree": 0}, "mean_difference": 0.147, "mean_absolute_difference_as_percent_of_the_mean_size": 29.4, "mean_absolute_difference_in_changes_between_members_as_percent_of_their_mean_size": 32.7}}}]}